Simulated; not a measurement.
{"formula": "GeSi", "space_group": "Pmma", "property": "orbital make-up of the electronic states", "method": {"name": "r²SCAN, with Löwdin's projections of the states", "program": "our DFT code", "known_error": "In our tests on 61 crystals, our DFT code and VASP agreed within 0.05 eV on a centre and 1 point on a share nine times in ten, but another choice of orbitals often changes a share by 10 to 60% of itself, and typically moves a centre by 0.1 eV, or by 0.3 for an early metal's d and 0.7 for a metal's p."}, "notes": ["Our DFT code projects the states on free atoms' orbitals, made orthogonal by Löwdin's method, and our own script averages over energy, so counts and shares are approximate.", "A shell's centre is the mean energy of the middle 80% of its filled states, over all its element's atoms, and its marks are the means around their 10% and 90% points. Its count includes its share of the bonds, so a formally empty shell has one too.", "Energies are from the valence-band top, and states are counted down to −17 eV. A shell may have gaps between its marks, so its centre is a mean and needn't be a level. Weight in a distant band can pull a mark far out, and the centre too.", "The shares of the highest filled and the lowest empty state are means over any states that are degenerate with them. Those within 0.3 eV can differ, since a flatter band nearby can outweigh that state.", "The rest of the states lies in shells that aren't named, such as most elements' outer s, or in no orbital, as between the atoms."], "structure": {"cell": {"a": 3.922, "b": 3.927, "c": 5.549}, "sites": [["Ge", "2e", 0.25, 0, 0.1306], ["Si", "2f", 0.25, 0.5, 0.38]], "relaxed_in": "r²SCAN", "starting_structure": "a calculated one from the Alexandria database"}, "values": {"filled_shells": {"Ge 4s": {"electrons_per_atom": 1.3, "centre_eV": -9.37, "lower_mark_eV": -11.9, "upper_mark_eV": -5.1}, "Ge 4p": {"electrons_per_atom": 2.8, "centre_eV": -3.71, "lower_mark_eV": -9.0, "upper_mark_eV": -1.3}, "Si 3p": {"electrons_per_atom": 2.7, "centre_eV": -3.91, "lower_mark_eV": -9.0, "upper_mark_eV": -1.5}}, "shares_within_0.3_eV_of_the_valence_band_top_percent": {"Ge 4p": 56, "Si 3p": 40, "the rest": 3}, "shares_within_0.3_eV_of_the_conduction_band_bottom_percent": {"Ge 4p": 31, "Si 3p": 28, "Ge 4s": 25, "the rest": 16}, "shares_of_the_highest_filled_state_percent": {"Ge 4p": 59, "Si 3p": 38, "the rest": 3}, "shares_of_the_lowest_empty_state_percent": {"Ge 4p": 33, "Ge 4s": 30, "Si 3p": 24, "the rest": 13}}, "ground_state": {"method": "r²SCAN", "program": "our DFT code", "energy_above_hull_meV_per_atom": 10, "magnetic_order": "none"}, "notes_on_the_results": {"notes": ["The remaining notes are on the crystal's structure and ground state.", "At its size, the gap in r²SCAN is typically 20 to 40% too narrow, by our tests, and can be under half the real one."]}, "run_times": {"this_property": ["Our DFT code, r²SCAN single point with density of states (4 atoms, 384 k-points, 1,960-point k-mesh for the density of states): 13 s on 4 vCPUs (AMD EPYC)."]}}